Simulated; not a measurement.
{"material": "amorphous In₄₆Sn₂₇Ga₁₄Zn₁₃ oxide", "family": "amorphous oxide semiconductors", "design": {"base": "In", "second": "Sn", "second_percent": 27, "third": "Zn", "third_percent": 13, "fourth": "Ga", "fourth_percent": 14}, "nominal_atomic_percent": {"Ga": 5.45, "In": 17.9, "O": 61.09, "Sn": 10.51, "Zn": 5.06}, "method": "One cell of this glass, which learned potentials quenched from the melt and DFT then relaxed. One cell's values scatter about the glass's. Springs kept the hot anions from pairing. So fast a quench leaves more disorder than a real glass has, and the composition may really crystallise or unmix. VASP then calculated the cells in r²SCAN+rVV10 at one k-point, without spin. A cell counts as relaxed if no force is over 0.15 eV/Å. A learned potential proposes how the ions follow a strain or a field, and directions in which it slides are pinned. That can leave one cell's modulus a fifth too high. The moduli are Voigt's averages, an upper bound. Neighbours are counted within 1.32 times the cation's usual distance to its three nearest anions, and their means are over the cations. The mean bond length averages each kind of bond's median. The formation energy is from the elements' crystals and molecules, whose runs had their own cutoff and k-meshes, with no correction. The electrons' responses are plain r²SCAN's. The spectrum is of independent electrons on a finer mesh, with the empty bands raised by HSE06's shift. Tauc's line is fitted where α is 30,000 to 200,000 per cm, and no gap is given where it ends well below the cells' lowest transitions. The index is at 633 nm, from ε∞ in a finite field, with that spectrum's dispersion.", "check_against_measurements": {"summary": "Against measurements on dense films and bulk glasses of oxides and oxynitrides, this method's mean error, and its root-mean-square error in a change, were: density 1% low and 5% (45 cases); Young's modulus 18% low and 21% (29 cases); index 1% high and 3% (34 cases); dielectric constant κ 3% low and 37% (76 cases); Tauc gap 13% low and 23% (31 cases, and 1 with no value). Over amorphous materials of all sorts, they were 1% high and 2% for 50 bond lengths, and 1% high and 13% for 53 coordination numbers. No formation energy or thermal conductivity was compared.", "properties": {"density": {"bar": "met", "least_change_taken_as_resolved": "12%"}, "Young's modulus": {"bar": "missed, with an error in a change of 21% (23% among films), against a bar of 11% and 64% for predicting no change", "least_change_taken_as_resolved": "26%"}, "refractive index": {"bar": "missed, with an error in a change of 4.1% among films, against a bar of 3.5% and 19% for predicting no change", "least_change_taken_as_resolved": "7%"}, "dielectric constant κ": {"bar": "missed, with an error in a change of 37% (45% among films), against a bar of 15% and 90% for predicting no change", "least_change_taken_as_resolved": "57%"}, "mean bond length": {"bar": "missed, with an error in a change of 2.7% among films, against a bar of 2% and 22% for predicting no change", "least_change_taken_as_resolved": "4%"}, "mean coordination number": {"bar": "missed, with an error in a change of 13% (15% among films), against a bar of 10% and 69% for predicting no change", "least_change_taken_as_resolved": "17%"}}}, "atoms_in_the_cell": {"Ga": 6, "In": 18, "O": 61, "Sn": 10, "Zn": 5}, "density_g_per_cm3": 6.512, "youngs_modulus_gpa": 116.726, "mean_coordination": 5.436, "mean_bond_length_angstrom": 2.086, "formation_energy_ev_per_atom": -1.785, "bulk_modulus_gpa": 116.296, "shear_modulus_gpa": 43.793, "failures": [], "structure_from_the_learned_potential": {"cubic_cell_side_angstrom": 10.834, "positions_angstrom": {"Ga": [[7.713, 6.86, 10.534], [0.94, 1.485, 10.287], [1.858, 10.698, 7.494], [5.38, 0.588, 10.788], [3.126, 5.122, 7.198], [1.995, 9.827, 4.03]], "In": [[2.249, 7.516, 1.719], [8.6, 0.794, 10.279], [4.476, 5.457, 0.943], [1.2, 4.98, 9.858], [8.888, 3.544, 4.459], [2.409, 2.155, 5.283], [7.089, 3.69, 1.535], [5.868, 8.784, 1.088], [9.057, 5.595, 7.064], [10.495, 1.032, 2.15], [1.616, 3.831, 1.807], [3.779, 1.509, 2.373], [1.281, 7.723, 7.759], [6.167, 5.984, 6.502], [6.783, 9.213, 4.895], [7.294, 6.348, 3.381], [10.646, 8.86, 10.595], [10.745, 2.865, 7.367]], "O": [[8.63, 4.76, 2.738], [6.243, 9.85, 2.917], [0.091, 9.456, 8.429], [8.603, 1.798, 1.448], [10.188, 7.297, 6.969], [4.304, 5.204, 5.645], [2.049, 6.461, 6.089], [2.163, 0.495, 9.266], [5.812, 1.762, 1.568], [1.167, 9.106, 2.51], [10.818, 6.526, 3.449], [2.805, 6.27, 3.574], [7.011, 0.542, 4.87], [1.353, 1.791, 1.258], [2.291, 6.087, 8.584], [4.339, 4.071, 8.208], [2.214, 0.778, 3.703], [5.832, 4.371, 10.726], [4.263, 2.493, 4.316], [7.757, 5.207, 5.36], [5.807, 7.314, 4.72], [9.258, 10.481, 3.202], [8.404, 7.969, 4.178], [7.205, 2.653, 3.583], [6.154, 7.613, 9.905], [3.637, 3.571, 1.893], [7.758, 2.609, 9.72], [8.749, 10.005, 6.165], [5.011, 1.881, 9.526], [4.586, 7.274, 7.178], [6.994, 10.558, 0.435], [4.803, 9.894, 9.562], [5.948, 9.995, 6.777], [10.013, 7.733, 1.392], [7.368, 7.767, 7.268], [8.046, 10.503, 8.593], [10.411, 4.45, 5.729], [2.04, 3.518, 6.956], [1.659, 3.758, 3.927], [10.804, 4.338, 0.62], [8.382, 5.217, 0.106], [7.215, 5.06, 8.077], [9.054, 7.845, 9.628], [4.266, 7.513, 1.318], [3.295, 1.077, 6.926], [1.802, 8.347, 10.556], [6.296, 2.352, 7.061], [7.265, 7.305, 1.47], [0.32, 9.556, 4.874], [2.31, 5.62, 0.764], [2.028, 3.049, 9.773], [9.014, 1.916, 6.356], [2.542, 9.124, 7.048], [0.724, 1.024, 6.464], [3.93, 10.777, 0.982], [10.456, 0.039, 0.231], [10.325, 1.987, 4.007], [10.314, 4.63, 8.512], [5.748, 5.062, 2.667], [3.56, 9.033, 4.329], [10.306, 2.007, 9.303]], "Sn": [[3.792, 7.282, 5.137], [3.347, 2.293, 8.481], [5.664, 8.648, 8.251], [1.062, 5.486, 4.666], [9.063, 8.791, 7.802], [7.264, 0.723, 2.66], [6.201, 3.517, 8.909], [7.367, 0.664, 6.948], [10.113, 8.475, 3.29], [10.013, 0.4, 5.209]], "Zn": [[5.956, 2.292, 5.104], [3.032, 9.768, 10.333], [9.754, 5.786, 1.521], [9.301, 3.794, 10.019], [4.208, 4.407, 3.727]]}}, "structure_relaxed_by_dft": {"cubic_cell_side_angstrom": 10.825, "positions_angstrom": {"Ga": [[7.696, 6.849, 10.527], [0.942, 1.482, 10.282], [1.86, 10.685, 7.488], [5.387, 0.586, 10.772], [3.125, 5.122, 7.189], [1.989, 9.82, 4.032]], "In": [[2.246, 7.515, 1.717], [8.603, 0.791, 10.279], [4.473, 5.458, 0.942], [1.196, 4.991, 9.853], [8.882, 3.541, 4.457], [2.401, 2.151, 5.275], [7.096, 3.686, 1.518], [5.856, 8.785, 1.102], [9.055, 5.596, 7.061], [10.52, 1.018, 2.161], [1.62, 3.835, 1.806], [3.776, 1.505, 2.366], [1.289, 7.722, 7.755], [6.159, 5.972, 6.49], [6.77, 9.205, 4.888], [7.289, 6.334, 3.381], [10.644, 8.853, 10.584], [10.74, 2.867, 7.365]], "O": [[8.632, 4.753, 2.737], [6.231, 9.857, 2.919], [0.097, 9.463, 8.421], [8.618, 1.791, 1.454], [10.184, 7.296, 6.965], [4.299, 5.192, 5.627], [2.04, 6.467, 6.081], [2.173, 0.497, 9.262], [5.816, 1.761, 1.557], [1.158, 9.106, 2.503], [10.794, 6.526, 3.459], [2.788, 6.28, 3.563], [7.013, 0.548, 4.873], [1.374, 1.794, 1.259], [2.297, 6.092, 8.583], [4.34, 4.065, 8.192], [2.183, 0.781, 3.691], [5.826, 4.382, 10.709], [4.253, 2.471, 4.308], [7.753, 5.2, 5.355], [5.797, 7.308, 4.71], [9.259, 10.468, 3.203], [8.389, 7.965, 4.172], [7.197, 2.656, 3.581], [6.131, 7.606, 9.901], [3.642, 3.563, 1.884], [7.736, 2.602, 9.739], [8.742, 9.992, 6.165], [5.003, 1.888, 9.521], [4.571, 7.257, 7.17], [7.003, 10.534, 0.432], [4.795, 9.9, 9.538], [5.938, 9.986, 6.771], [10.004, 7.731, 1.388], [7.359, 7.757, 7.27], [8.037, 10.496, 8.594], [10.404, 4.445, 5.73], [2.031, 3.52, 6.942], [1.661, 3.755, 3.926], [10.791, 4.325, 0.621], [8.368, 5.203, 0.111], [7.212, 5.055, 8.068], [9.043, 7.842, 9.623], [4.26, 7.513, 1.313], [3.302, 1.078, 6.913], [1.803, 8.326, 10.539], [6.293, 2.353, 7.065], [7.258, 7.306, 1.478], [0.316, 9.538, 4.882], [2.307, 5.621, 0.763], [2.022, 3.059, 9.758], [9.005, 1.918, 6.362], [2.556, 9.112, 7.027], [0.721, 1.02, 6.461], [3.938, 10.753, 0.991], [10.463, 0.038, 0.237], [10.317, 1.984, 4.007], [10.308, 4.636, 8.512], [5.748, 5.056, 2.654], [3.566, 9.028, 4.309], [10.293, 2.004, 9.291]], "Sn": [[3.783, 7.277, 5.124], [3.342, 2.29, 8.473], [5.645, 8.635, 8.24], [1.054, 5.481, 4.665], [9.057, 8.787, 7.798], [7.267, 0.73, 2.662], [6.196, 3.519, 8.904], [7.36, 0.661, 6.946], [10.1, 8.468, 3.288], [10.003, 0.401, 5.214]], "Zn": [[5.946, 2.292, 5.102], [3.031, 9.758, 10.336], [9.746, 5.785, 1.517], [9.3, 3.781, 10.016], [4.219, 4.392, 3.718]]}}, "run_times": ["melt and quench on the learned potential PET-MAD-S 1.6 (with VASP's single points, to correct its pressure), 6 runs (98 to 103 atoms): 3,019 to 6,862 s each on 16 vCPUs (AMD EPYC).", "r²SCAN+rVV10 relaxation in VASP, 6 runs (98 to 103 atoms): 1,094 to 8,105 s each on 16 vCPUs (AMD EPYC, Intel Xeon).", "r²SCAN response to a field in VASP, 4 runs (98 to 103 atoms): 2,336 to 3,766 s each on 16 vCPUs (AMD EPYC, Intel Xeon).", "r²SCAN+rVV10 force constants in VASP, 4 runs (98 to 103 atoms): 1,787 to 1,991 s each on 16 vCPUs (AMD EPYC).", "r²SCAN+rVV10 elastic constants in VASP, 6 runs (98 to 103 atoms): 2,557 to 5,155 s each on 16 vCPUs (AMD EPYC, Intel Xeon).", "HSE06 levels in VASP, 4 runs (98 to 103 atoms): 326 to 393 s each on 16 vCPUs (AMD EPYC).", "r²SCAN optical spectrum in VASP, 4 runs (98 to 103 atoms): 1,139 to 3,028 s each on 16 vCPUs (AMD EPYC, Intel Xeon)."]}